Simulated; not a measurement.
{"formula": "LiTc2Br8", "space_group": "P1", "property": "band gap", "method": {"name": "HSE06, without phonons or spin–orbit coupling", "program": "dft", "known_error": "In our one test on a magnet of a 4d or 5d metal HSE06's gap was about 2 eV wider than the measured one, and in 44 magnetic insulators of 3d metals it missed by 0.7 eV on average."}, "notes": ["Whether the gap is direct is judged in the zone of the magnetic cell, which is twice as large as the crystal's primitive cell and folds its bands.", "The remaining notes are on the crystal's structure and ground state.", "r²SCAN+rVV10 can choose the wrong magnetic order, or give one to a crystal that really has none."], "caution": "The crystal's structure or ground state is in some doubt; see the notes after the results.", "values": {"band_gap_eV": 1.22, "gap_type": "direct", "least_direct_gap_eV": 1.22}, "structure": {"cell": {"a": 6.288, "b": 6.548, "c": 7.566, "alpha": 107.43, "beta": 89.35, "gamma": 99.48}, "sites": [["Li", "1a", 0, 0, 0], ["Tc", "1a", -0.0352, 0.9936, 0.4679], ["Tc", "1a", 0.4978, 1.0022, 0.7138], ["Br", "1a", 0.1152, 0.7687, 0.6547], ["Br", "1a", 0.0873, 0.747, 0.1789], ["Br", "1a", 0.3714, 0.2444, 1.0044], ["Br", "1a", 0.3492, 0.221, 0.5259], ["Br", "1a", 0.6034, 0.7669, 0.8842], ["Br", "1a", 0.6073, 0.7482, 0.4097], ["Br", "1a", 0.8572, 0.2505, 0.7743], ["Br", "1a", 0.8634, 0.2358, 0.3039]], "relaxed_in": "r²SCAN+rVV10", "starting_structure": "a calculated one from the Alexandria database"}, "ground_state": {"method": "r²SCAN+rVV10", "program": "dft", "energy_above_hull_meV_per_atom": 20, "band_gap_eV": 0.56, "magnetic_order": "antiferromagnetic"}, "notes_on_the_results": {"notes": ["The remaining notes are on the crystal's structure and ground state.", "The crystal's relaxation moved far from the starting structure."]}, "run_times": {"this_property": ["HSE06 single point with band energies (22 atoms, 16 k-points, bands at 5 k-points, spin-polarised): 2.3 min on 32 vCPUs (Intel Xeon)."]}}